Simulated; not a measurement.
{"title": "SiHCl₃(g) → SiCl₃* + H*, at two neighbouring atoms of a step's edge (bare C and bare C) on otherwise H-covered 4H-SiC(0001) with bilayer steps", "sort": "dissociative adsorption", "process": "epitaxy on 4H-SiC from the vapour, or its doping, pretreatment or contamination", "equation": "SiHCl₃(g) → SiCl₃* + H*", "surface": "H-covered 4H-SiC(0001) with bilayer steps: the face that ends in Si, with a strip of the top bilayer, four zigzag chains wide, that runs along ⟨11-20⟩ and repeats every eight. The slab is two atomic layers thinner between the strips. The site is at the edge that ends in atoms with one dangling bond each. At the other edge, a top atom of Si is bonded to the lower terrace, and one of C bears two H. The terraces are far narrower than an off-axis wafer's, and only one of the polytype's two sorts of bilayer is on top. Each dangling bond bears H, except at the reacting site. The site is two neighbouring atoms of a step's edge (C and C), which are bare. What it costs to uncover a site isn't counted. In the equation, * marks a group on the surface.", "molecules": ["trichlorosilane"], "series": [{"series": "dissociative adsorption, as the face changes (reaction: SiHCl₃(g) → SiCl₃* + H*; crystal: 4H-SiC; cover of the other sites: H)", "what_changes": "the face", "here": "(0001) with bilayer steps, at two neighbouring atoms of a step's edge (bare C and bare C)"}, {"series": "dissociative adsorption, as the reaction changes (crystal: 4H-SiC; face: (0001) with bilayer steps; cover of the other sites: H; at two neighbouring atoms of a step's edge (bare C and bare C))", "what_changes": "the reaction", "here": "SiHCl₃(g) → SiCl₃* + H*"}, {"series": "dissociative adsorption, as the site changes (reaction: SiHCl₃(g) → SiCl₃* + H*; crystal: 4H-SiC; face: (0001) with bilayer steps; cover of the other sites: H)", "what_changes": "the site", "here": "at two neighbouring atoms of a step's edge (bare C and bare C)"}], "method": {"slab": "The slab has 6 atomic layers, and was built at the bulk's r²SCAN+rVV10 lattice constants. Its lowest two layers are held, as is the underside's ending of H. The top's reconstruction and cover were chosen, and weren't tested against others. For this record DFT relaxed all but the 96 held atoms of the slab's 222 (Si₈₀C₈₀H₆₂), in a periodic cell of 12.30 by 21.30 Å at 90° (2.62 nm²) that is 22.5 Å high.", "dft": "Plane-wave PAW DFT in our DFT code, with a cutoff of 510 eV (around which the plane waves fade out), the single k-point (0.25, 0.25), Gaussian smearing of 0.02 eV and a dipole correction. Each gas is one molecule in a box, at the same cutoff. Structures were converged on r²SCAN+rVV10's own forces, to 0.03 eV/Å unless a doubt says otherwise, by our optimiser, in which a learned potential only chooses the next point. Each energy is then a single point with a search for lower electronic states, magnetic ones included. The values in HSE06-D3(BJ), rev-vdW-DF2, RPBE and ωB97M-V are such single points on r²SCAN+rVV10's structures, and not those methods' own minima or saddles. RPBE has no dispersion term, so can put a state that dispersion binds, as it does a large adsorbed molecule, far too high.", "search": "Paths were searched with the potential PET-MAD (PET-MAD-S 1.6, learned from r²SCAN without spin), with D3(BJ) added. From 2 choices of reacting atoms it relaxed 284 poses with the bonds half made, tried to climb from 2 of them to saddles, and drove the bonds from 30 other starts, and found 30 paths, repeats included. 2 of the lowest paths were then tried in DFT. A path, or another reaction altogether, may exist.", "zero_point_terms": "They are harmonic, from the vibrations of 15 atoms at and around the reacting bonds, with all the others held. Each is for r²SCAN+rVV10's own states, and needn't suit a method whose value is between others.", "warnings": "The optimiser's points go through the program's interface for dynamics, which can warn of a trajectory's energy whenever the search jumps to an unrelated structure. A real change of electronic state at a given structure shows against its single point, and is then listed as a doubt."}, "known_errors": ["This sort of step missed our check against measurements. Against 3 measured activation energies of hydrides' and HCl's sticking on Si(001) and Ge(001), with zero-point terms added and the lowest of our mechanisms for each, r²SCAN+rVV10 was off by 0.33 eV on average (98% of their mean size), and too low in each. On the same structures the error was 0.26 eV (77%) in HSE06-D3(BJ), 0.21 eV (62%) in rev-vdW-DF2, 0.19 eV (57%) in RPBE. An apparent activation energy of sticking is only a rough measure of the saddle's energy from the gas.", "In 94 random steps of this kind, a second search with two to four times the tries found a path more than 0.1 eV lower, or one with no barrier, in 6, where barriers averaged 1.0 eV. Six slower ones hadn't ended, and neither search can find a mechanism that wasn't among its routes.", "On our structures, mostly of non-metals, VASP's single points repeated 133 of r²SCAN+rVV10's barriers to 0.008 eV on average (1% of their mean size), and 159 reaction energies to 0.012 eV (1%). A finer k-mesh moved such values by under 0.01 eV on average (under 1%), and by 0.17 eV at most.", "Energies are electronic ones, extrapolated to no smearing, with no zero-point, thermal or entropy terms and no spin–orbit coupling. They hold for this slab and coverage, and the slab's size wasn't varied for this case."], "doubts": ["Some of these results are doubtful; see the notes after them."], "reacting_bonds": {"where_the_product's_search_began": "SiCl₃ goes to a surface C atom and H to the other", "bonds_to_form": ["Si223–C30", "H227–C31"], "bonds_to_break": ["Si223–H227"]}, "outcome": "No path for this step was found, so the barrier is unknown. One search ended thus: “The path has a hump, at which no saddle was found.” The product is the lowest that a separate search with the potential found, relaxed by DFT.", "values": [{"quantity": "barrier", "definition": "No path was found.", "eV": null}, {"quantity": "adsorption energy", "definition": "The energy of the adsorbed complex less that of the reactants apart. It's negative where the gas binds, before it reacts. Only places near the reacting sites were searched.", "eV": {"r²SCAN+rVV10": -0.35, "HSE06-D3(BJ)": -0.53, "rev-vdW-DF2": -0.36, "RPBE": 0.21, "ωB97M-V": -0.44}, "agreement": "The slab's 4 methods with dispersion agree on the sign, and span 0.18 eV, or 51% of r²SCAN+rVV10's value. RPBE, without dispersion, has the opposite sign to r²SCAN+rVV10.", "zero_point_term_to_add_eV": {"r²SCAN+rVV10": 0.01}}, {"quantity": "reaction energy", "definition": "The energy of the surface after the step less that of the reactants apart. It's negative where the step releases energy.", "eV": {"r²SCAN+rVV10": -3.24, "HSE06-D3(BJ)": -3.77, "rev-vdW-DF2": -3.37, "RPBE": -2.21, "ωB97M-V": -3.82}, "agreement": "The slab's 4 methods with dispersion agree on the sign, and span 0.58 eV, or 18% of r²SCAN+rVV10's value. RPBE, without dispersion, has the same sign as r²SCAN+rVV10.", "zero_point_term_to_add_eV": {"r²SCAN+rVV10": 0.13}}], "states": {"about": "All of these are r²SCAN+rVV10's, unless a key names another method. An atom's number is its place in the cell, and a bonded neighbour is any atom within about 1.3 times the sum of the covalent radii, which at a saddle can be a mere contact. Energies count from the surface before the step, with any arriving gas far away. Stiff vibrations are the harmonic ones above 1300 cm⁻¹, of the atoms around the reacting bonds alone. Bader's charges are left out where their basins were doubtful, and on a slab with covalent bonds between like atoms, where their signs can mislead. Löwdin's are on another scale, and are too positive by the electrons that their orbitals miss, as their mean shows. Atoms' moments are Hirshfeld's. A slab's gap and edges are those of the whole thin slab at its k-points, surface states and underside included, so they aren't the material's own. Those points omit Γ, so they can overstate even the slab's gap, and serve only to compare states. Where a molecule has no bound empty level, its LUMO is a state of its box. The dipole is the whole cell's, and is positive where its positive end is on top.", "in_order": [{"state": "the surface before the step", "is": "a minimum", "stiff_vibrations_per_cm": [2179, 2180, 2191], "bonded_neighbours_Å": {"C30": "Si15 1.84, Si14 1.85, Si46 1.85", "C31": "Si15 1.84, Si16 1.85, Si47 1.85"}, "loewdin_charges_e": {"C30": -0.78, "C31": -0.78, "mean of all atoms": 0.04}, "moments_muB": {"cell": 2.0, "C31": 0.61, "C30": 0.61, "Si15": 0.11}, "gap_eV": {"r²SCAN+rVV10": 1.62, "HSE06-D3(BJ)": 2.3}, "band_edges_from_the_vacuum_eV": {"r²SCAN+rVV10": {"highest_filled": -5.94, "lowest_empty": -4.33}, "HSE06-D3(BJ)": {"highest_filled": -6.32, "lowest_empty": -4.02}}, "dipole_e_Å": -2.42}, {"state": "the arriving gas", "is": "a molecule of SiHCl₃", "lengths_Å": {"Si223–H227": 1.47}, "stiff_vibrations_per_cm": [2303], "bonded_neighbours_Å": {"Si223": "H227 1.47, Cl226 2.03, Cl224 2.03, Cl225 2.03", "H227": "Si223 1.47"}, "loewdin_charges_e": {"Si223": 1.09, "H227": -0.08, "mean of all atoms": 0.07}, "homo_lumo_gap_eV": {"r²SCAN+rVV10": 7.45, "HSE06-D3(BJ)": 8.21}}, {"state": "the adsorbed complex", "is": "a minimum off the path, the lowest that was found with the gas whole, which may lie at another site", "energy_eV": -0.35, "lengths_Å": {"Si223–H227": 1.47, "H227–C31": 2.64, "H227–Si15": 3.08}, "stiff_vibrations_per_cm": [2171, 2178, 2184, 2269], "bonded_neighbours_Å": {"Si15": "H207 1.49, C30 1.84, C31 1.84, C27 1.92", "C31": "Si15 1.84, Si16 1.85, Si47 1.85", "Si223": "H227 1.47, Cl224 2.03, Cl226 2.03, Cl225 2.04", "H227": "Si223 1.47"}, "loewdin_charges_e": {"Si15": 0.96, "C31": -0.78, "Si223": 1.07, "H227": -0.1, "mean of all atoms": 0.04}, "moments_muB": {"cell": 2.0, "C30": 0.6, "C31": 0.59}, "gap_eV": {"r²SCAN+rVV10": 1.59, "HSE06-D3(BJ)": 2.26}, "dipole_e_Å": -2.5}, {"state": "the surface after the step", "is": "a minimum", "energy_eV": -3.24, "lengths_Å": {"Si223–C30": 1.91, "H227–C31": 1.1, "Si223–H227": 3.35}, "stiff_vibrations_per_cm": [2182, 2241, 2244, 3037], "bonded_neighbours_Å": {"C30": "Si223 1.91, Si15 1.92, Si14 1.92, Si46 2.04", "C31": "H227 1.10, Si47 1.86, Si15 1.87, Si16 1.87", "Si223": "C30 1.91, Cl225 2.06, Cl226 2.06, Cl224 2.06", "H227": "C31 1.10"}, "loewdin_charges_e": {"C30": -0.97, "C31": -0.95, "Si223": 1.12, "H227": 0.21, "mean of all atoms": 0.04}, "gap_eV": {"r²SCAN+rVV10": 3.34, "HSE06-D3(BJ)": 3.96}, "band_edges_from_the_vacuum_eV": {"r²SCAN+rVV10": {"highest_filled": -6.13, "lowest_empty": -2.79}, "HSE06-D3(BJ)": {"highest_filled": -6.52, "lowest_empty": -2.55}}, "dipole_e_Å": -2.64}]}, "structures": {"about": "Positions in Å of the reacting groups and the atoms that hold them, with the vacuum along +z. The slab is periodic in its plane, so two bonded atoms may be printed a cell apart. The minima and saddles are r²SCAN+rVV10's.", "the surface before the step": "Si14 3.06 8.78 12.76; Si15 6.15 8.79 12.77; Si16 9.24 8.78 12.76; C30 4.61 9.50 12.06; C31 7.69 9.50 12.06; Si46 4.61 9.75 10.23; Si47 7.69 9.75 10.23", "the surface after the step": "Si14 3.02 8.71 12.78; Si15 6.21 8.71 12.78; Si16 9.23 8.76 12.74; C30 4.61 9.70 12.38; C31 7.69 9.61 12.09; Si46 4.61 9.80 10.34; Si47 7.69 9.74 10.24; Si223 4.61 10.91 13.85; Cl224 4.61 9.93 15.66; Cl225 2.98 12.14 14.09; Cl226 6.25 12.14 14.09; H227 7.68 10.62 12.53"}, "notes_on_the_results": {"doubts": ["One of the potential's lowest adsorbed complexes reacted as DFT relaxed it, by this step or another, so there may be a way with no barrier, or a deeper well before the saddle."]}, "run_times": ["relaxations with the learned potential PET-MAD and D3(BJ) (222 atoms): 36 s on 8 vCPUs (Intel Xeon).", "r²SCAN+rVV10 relaxation in our DFT code, with the learned potential PET-MAD choosing the steps, 10 runs (222 to 227 atoms): 77 to 718 s each on 16 vCPUs (AMD EPYC).", "r²SCAN+rVV10 single point in our DFT code, with a search for lower electronic states, 10 runs (222 to 227 atoms): 218 to 525 s each on 16 vCPUs (AMD EPYC, Intel Xeon).", "search for the step's paths with the learned potential PET-MAD and D3(BJ), 2 runs (227 atoms): 972 to 2,517 s each on 16 vCPUs (AMD EPYC, Intel Xeon).", "r²SCAN+rVV10 relaxation of a molecule in our DFT code, with the learned potential PET-MAD choosing the steps (5 atoms): 15 s on 8 vCPUs (AMD EPYC).", "r²SCAN+rVV10 single point of a molecule in our DFT code, with a search for lower electronic states (5 atoms): 18 s on 8 vCPUs (AMD EPYC).", "r²SCAN+rVV10 search for saddles and their ends in our DFT code, with the learned potential PET-MAD choosing the steps, 2 runs (227 atoms): 20,963 to 22,302 s each on 16 vCPUs (AMD EPYC).", "search for the lowest product with the learned potential PET-MAD and D3(BJ) (227 atoms): 579 s on 16 vCPUs (AMD EPYC).", "rev-vdW-DF2 single point of a molecule in our DFT code, with a search for lower electronic states (5 atoms): 12 s on 8 vCPUs (AMD EPYC).", "RPBE single point of a molecule in our DFT code, with a search for lower electronic states (5 atoms): 7 s on 8 vCPUs (AMD EPYC).", "HSE06-D3(BJ) single point of a molecule in our DFT code, with a search for lower electronic states (5 atoms): 16 s on 8 vCPUs (AMD EPYC).", "ωB97M-V single point of a molecule in our DFT code, with a search for lower electronic states (5 atoms): 86 s on 8 vCPUs (AMD EPYC).", "rev-vdW-DF2 single point in our DFT code, with a search for lower electronic states, 4 runs (222 to 227 atoms): 136 to 368 s each on 16 vCPUs (AMD EPYC).", "RPBE single point in our DFT code, with a search for lower electronic states, 4 runs (222 to 227 atoms): 101 to 291 s each on 16 vCPUs (AMD EPYC).", "HSE06-D3(BJ) single point in our DFT code, with a search for lower electronic states, 4 runs (222 to 227 atoms): 23 to 53 s each on one H200.", "ωB97M-V single point in our DFT code, with a search for lower electronic states, 4 runs (222 to 227 atoms): 77 to 100 s each on one H200.", "r²SCAN+rVV10 force constants by finite differences in our DFT code, 4 runs (222 to 227 atoms): 1,805 to 3,888 s each on 16 vCPUs (AMD EPYC).", "r²SCAN+rVV10 force constants by finite differences in our DFT code (5 atoms): 65 s on 8 vCPUs (AMD EPYC)."]}